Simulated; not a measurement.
{"step": "Si2H6* → SiH3SiH2* + H*", "covered_by": "C6H6*, 3 in the cell, or 1.7 a nm²", "abbreviations": {"C6H6": "benzene, C6H6"}, "face": "C54-TiSi₂(111)", "about": "Part of a network of reactions for the thermal atomic layer deposition of TiSi2 on itself. The slab was cut from the crystal at rev-vdW-DF2's lattice (a = 4.805, b = 8.267, c = 8.541 Å), and is 6.9 Å thick, with its lowest 42% of atoms held and Si outermost. In rev-vdW-DF2 it had the lowest surface energy of 26 endings of 9 low-index faces that aren't polar, each in its smallest cell, at chemical potentials midway between those of the film's equilibria with its two neighbouring solids. In rev-vdW-DF2's tests of this slab with Cl, CO and an adatom, a finer k-mesh than the energies' moved an energy of adsorption by up to 0.01 eV (1.1%), a wider cell (where the site was the same) by 0.006 eV (0.5%), and more held layers by 0.04 eV (3.5%), where the percentages are of those energies' mean size. The film is taken to be this form of the crystal, though it may grow in another, or be amorphous.", "method": "Plane-wave PAW DFT in our DFT code. rev-vdW-DF2 made the structures and vibrations, from starts that learned potentials proposed, and r²SCAN+rVV10, optB88-vdW and RPBE are single points on those structures. optB88-vdW is close kin to rev-vdW-DF2, so their agreement shows little. RPBE has no dispersion, so it binds large fragments too weakly, to the slab and to each other. A star marks what is adsorbed. Energies are electronic, with no zero-point energy unless they say so. PET-MAD ran with D3 dispersion. The slab is Ti32Si64, with its lowest 40 atoms held, in a cell of 1.82 nm² by 25 Å, with a dipole correction. Its k-mesh is 2×2 shifted for structures and 2×2 shifted for energies, which are extrapolated from a Gaussian smearing of 0.2 eV. Each energy had a search for lower electronic states. rev-vdW-DF2's also tested for a magnet, and the other methods have spin only where it found one. In a bond or a structure the slab's atoms are marked (s) and the layer's (l), and z is from the slab's highest atom under the layer alone. Atoms count as bonded within 1.22 times the sum of their covalent radii plus 0.1 Å, and hollows of different stacking aren't told apart. Wavenumbers are with the slab held still, so by the reduced mass the stretch of a bond to one of its atoms is too low, by up to about half where that atom is much the lighter. The layer is held still too, so the stretch of a heavy atom's bond to one of its light atoms can be several times too low. The layer's copies are spectators, and whatever the equation names is added to them. Every structure has that same count, which stay whole on the slab but are arranged anew, and its energy is taken against the layer alone, as its own search arranged it, which needn't be the lowest way. What is added can squeeze the spectators into the rest of a small cell, which can cost more than on a wide face at this coverage. Only a metal atom that is added, bare or in a complex, may bond to spectators, and not if one of its ligands is their like. Any other bond to one counts as another species, and so as another step. Whether such a layer would form, or last at a process's temperature, isn't tested here. Each reactant and product is at its lowest found, in a cell of its own with the whole layer. But Si2H6* was sought by landing the free molecule, so a lower form may lie behind a barrier. A path may pass through such a form, and the values still count from the given one.", "the_layer_alone_in_rev-vdW-DF2": {"copies_by_their_bonds": {"no bond to the slab": 3}}, "search": "The learned potential PET-MAD began 18 scans and 40 guesses with the bonds half made, tried tops in 64 further arrangements of the spectators, and refined the lowest. DFT tried 4 of its lowest paths, and a lower one may exist. Moves between sites, of the spectators too, are taken to be faster than the step.", "known_errors": ["Against 15 barriers of small molecules on Ru, Rh, Ir and NiAl, derived from measurements (three are those of functionals that match molecular beams, one of them RPBE), the mean absolute error was 0.41 eV (46% of the mean size) in rev-vdW-DF2, 0.50 (55%) in r²SCAN+rVV10, 0.35 (39%) in optB88-vdW and 0.16 (18%) in RPBE. On average rev-vdW-DF2 put the 7 from the gas 0.56 eV (77%) too low, the 5 splittings on the surface 0.29 eV (31%) too low and the 3 recombinations 0.28 eV (22%) too high. In rev-vdW-DF2, 29 differences between them of over 0.2 eV (0.87 on average) were 58% off, and 86% had the right sign. So rev-vdW-DF2 missed our pass mark (0.2 eV and 25%, with differences under 50% off and 85% right in sign). RPBE met it. Trends between faces are barely tested. No measured case had a halogen, a precursor or a large ligand, or was on Mo or a silicide.", "That check is of clean faces. Among spectators only two values were checked, water's binding among O on Ru and CO's barrier to burning among O on Rh (with 0.44 of a layer, against the measured 0.5), and the mean absolute error was 0.18 eV (20% of the mean size) in rev-vdW-DF2, 0.33 (37%) in r²SCAN+rVV10, 0.18 (21%) in optB88-vdW and 0.27 (30%) in RPBE. These are too few for a pass.", "A lower arrangement may exist. A fragment that is no step's reactant has seldom had such a start.", "Of 161 random states and tops on covered faces, a search twice as long from another seed found one lower by over 0.1 eV for 29 (18%), by 1.12 eV at most, and only a higher one for 25. It found one for 1 of the 2 that had none.", "In 14 random cases with no spin in the narrower cells, VASP's r²SCAN+rVV10 gave the saddles' heights over their two ends within 0.008 eV of this program's on average (1.0% of their mean size), and 0.04 eV at worst."], "outcome": "The top is a saddle that was converged on DFT's forces, with a negative curvature along its mode. DFT relaxations from its two sides gave the structures before and after it. Those could stop at 0.05 eV/Å, so either may be a shelf and no true minimum. The Si–H distance is already 1.91 Å in the minimum before this saddle, which is past what counts as a bond. DFT also followed that first stretch, and its top lies 0.04 eV lower in rev-vdW-DF2, though that is no converged saddle.", "top_above_the_reactants_eV": {"covered": {"rev-vdW-DF2": 0.12, "r²SCAN+rVV10": 0.11, "optB88-vdW": 0.09, "RPBE": 0.03, "range": "0.09 eV, of values near zero (0.03 eV without RPBE)"}}, "top_above_the_free_molecule_eV": {"covered": {"rev-vdW-DF2": -0.59, "r²SCAN+rVV10": -0.58, "optB88-vdW": -0.6, "RPBE": 0.17, "range": "0.77 eV, 159% of their mean size (0.02 eV without RPBE)", "signs": "differ, but only by RPBE's"}, "clean": {"rev-vdW-DF2": -0.53, "r²SCAN+rVV10": -0.56, "optB88-vdW": -0.48, "RPBE": 0.22}}, "top_above_the_products_eV": {"covered": {"rev-vdW-DF2": 0.37, "r²SCAN+rVV10": 0.4, "optB88-vdW": 0.37, "RPBE": 0.18, "range": "0.22 eV, 67% of their mean size (0.03 eV without RPBE)"}, "clean": {"rev-vdW-DF2": 0.38, "r²SCAN+rVV10": 0.41, "optB88-vdW": 0.38, "RPBE": 0.34}}, "reaction_energy_eV": {"covered": {"rev-vdW-DF2": -0.25, "r²SCAN+rVV10": -0.3, "optB88-vdW": -0.28, "RPBE": -0.16, "range": "0.14 eV, 57% of their mean size (0.05 eV without RPBE)", "signs": "agree"}}, "rise_of_the_top_from_the_clean_face_eV": {"rev-vdW-DF2": -0.06, "r²SCAN+rVV10": -0.03, "optB88-vdW": -0.12, "RPBE": -0.04, "range": "0.09 eV, of values near zero (0.09 eV without RPBE)", "signs": "too near zero to tell"}, "entrance": "PET-MAD pressed the molecule through the layer onto the slab and lifted it off in several ways, and DFT relaxed only the highest point of the lowest one or two, with the height of its centre held and springs that keep its bonds from stretching far, which can raise it. A point whose layer then moved by over 0.8 Å is passed over, so the easiest way in may be lower. It lay 5.4 Å from the slab, and at -0.19 eV against the free molecule in rev-vdW-DF2. So no clear barrier over the gas was seen, but the potential may hide one further in. The layer moved by up to 0.8 Å in that relaxation, so a point further in may lie higher.", "rates": {"about": "By transition-state theory, at kT/h over the highest in free energy of the top and the two sides, with no tunnelling, diffusion or count of equivalent paths. Where two fragments meet, a constant is per site, and is to be multiplied by both coverages. The adsorbate's atoms vibrate harmonically on a rigid slab, with imaginary modes and those under 50 cm⁻¹ raised to that, which understates the entropy of what is loosely bound. They leave out the layer's own vibrations and the entropy of its arrangements.", "°C": [200, 300, 400], "forward": {"rev-vdW-DF2_zero_point_change_to_the_top_eV": 0.0, "rev-vdW-DF2_prefactor_over_the_top_at_300_°C_per_s": "3.5e+12", "log10_rate_constant_per_s": {"rev-vdW-DF2": [11.2, 11.5, 11.6], "r²SCAN+rVV10": [11.4, 11.6, 11.8], "optB88-vdW": [11.6, 11.8, 11.9], "RPBE": [12.2, 12.3, 12.4], "range": [1.0, 0.8, 0.8], "range_without_RPBE": [0.4, 0.3, 0.3]}}, "backward": {"rev-vdW-DF2_zero_point_change_to_the_top_eV": -0.02, "rev-vdW-DF2_prefactor_over_the_top_at_300_°C_per_s": "9.4e+12", "log10_rate_constant_per_s": {"rev-vdW-DF2": [9.2, 9.9, 10.4], "r²SCAN+rVV10": [8.8, 9.6, 10.1], "optB88-vdW": [9.2, 9.9, 10.4], "RPBE": [11.2, 11.5, 11.8], "range": [2.4, 1.9, 1.7], "range_without_RPBE": [0.4, 0.3, 0.3]}}, "from_the_gas": {"about": "Of an ideal gas that is trapped at every collision, and then either leaves or takes this step, on 15 sites a nm². It assumes a free way to where the path begins, which may be a ready hole in the layer, so the real chance may be orders of magnitude lower.", "collisions_per_site_and_s_at_10_Pa": [10000.0, 9300.0, 8600.0], "log10_chance_per_collision_if_the_way_in_is_free": {"rev-vdW-DF2": [0.0, 0.0, -0.1], "r²SCAN+rVV10": [0.0, 0.0, -0.1], "optB88-vdW": [0.0, 0.0, 0.0], "RPBE": [-5.6, -5.2, -4.9], "range": [5.6, 5.2, 4.9], "range_without_RPBE": [0.0, 0.0, 0.1]}}}, "in_rev-vdW-DF2": {"apart": {"Si2H6*": "Si to 1 Si and 1 Ti; H to 1 Si and 1 Ti", "H*": "H to 1 Si and 1 Ti", "SiH3SiH2*": "Si to 1 Si and 1 Ti; H to 1 Ti"}, "along_the_path": {"before": {"eV_against_the_top_on_the_structures_mesh": -0.05, "parting_Si1–H4_Å": 1.91, "bonded": "Si to 1 Si and 1 Ti; H to 1 Si and 1 Ti"}, "top": {"eV_against_the_top_on_the_structures_mesh": 0.0, "parting_Si1–H4_Å": 2.37, "bonded": "Si to 1 Si and 1 Ti; H to 1 Si and 1 Ti"}, "after": {"eV_against_the_top_on_the_structures_mesh": -0.05, "parting_Si1–H4_Å": 2.79, "bonded": "Si to 1 Si; H to 1 Si and 1 Ti"}}, "at_the_top": {"bonds_to_the_slab_Å": {"Si1–Si(s)": [2.51], "Si1–Ti(s)": [2.97], "H4–Si(s)": [1.66], "H4–Ti(s)": [1.9]}, "own_bonds_Å": {"Si1–H2": 1.51, "Si1–H3": 1.51, "Si1–Si5": 2.36, "Si5–H6": 1.5, "Si5–H7": 1.5, "Si5–H8": 1.5}, "bader_charge_e": -0.68, "bader_charges_e": {"Si1": 1.23, "H2": -0.64, "H3": -0.63, "H4": -0.59, "Si5": 1.9, "H6": -0.65, "H7": -0.64, "H8": -0.65}, "work_function_eV": {"the_layer_alone": 4.35, "with_it": 4.47}, "wavenumbers_cm-1": "44i 47 68 107 123 204 285 395 436 461 507 629 663 826 860 901 906 1080 1325 2044 2075 2115 2128 2139", "to_the_nearest_spectators_Å": ["H8–H(l) 2.57", "H6–H(l) 2.78", "Si5–H(l) 3.95"], "structure_Å": "Si1 0.00 0.00 1.91; H2 -0.08 -1.35 2.57; H3 1.33 0.57 2.33; H4 1.44 -1.19 0.46; Si5 -1.54 1.43 2.98; H6 -2.97 1.01 2.80; H7 -1.24 1.45 4.45; H8 -1.39 2.83 2.46; Ti(s) 0.88 -0.02 -0.93; Si(s) -1.46 -0.61 -0.04; Si(s) 1.65 -2.36 -0.69; H(l) -1.75 5.23 3.28; H(l) -5.71 0.57 2.88; H(l) 1.45 4.01 3.00"}}, "notes": ["Some of the clean face's values are from a cell of another width.", "In RPBE the reactant lies above the free molecule at this structure, so barriers and rates from that state mean little there."], "doubts": ["Some of these results are doubtful; see the notes after them."], "notes_on_the_results": {"doubts": ["In rev-vdW-DF2 2 of 5 starts of Si2H6* didn't stay as they were. The lowest of those became SiH3SiH2* + H*, 0.04 eV above the given state, which may be short-lived.", "On PET-MAD 12 of 56 starts of Si2H6* broke up, so it may split where it reaches the slab, as most of those starts put it in a ready hole in the layer. Its state is only the lowest that stayed whole."]}, "run_times": ["a search for a fragment's layers with the learned potential PET-MAD (192 atoms): 5,663 s on 16 vCPUs (AMD EPYC).", "anneals by molecular dynamics, and relaxations with a learned potential, and not DFT (132 atoms): 143 s on one shared H100.", "relaxations with a learned potential, and not DFT (132 atoms): 3 s on one shared H100.", "rev-vdW-DF2 relaxation of a slab in our DFT code, 4 runs (132 atoms): 192 to 464 s each on 16 vCPUs (AMD EPYC).", "rev-vdW-DF2 single point on a slab in our DFT code, with a search for lower electronic states, 3 runs (132 to 140 atoms): 32 to 344 s each on 16 vCPUs (AMD EPYC).", "a search for a fragment's poses with the learned potential PET-MAD (104 atoms): 410 s on 16 vCPUs (Intel Xeon).", "a search for a step's saddles with the learned potential PET-MAD, 2 runs (104 to 140 atoms): 606 to 1,365 s each on 16 vCPUs (AMD EPYC, Intel Xeon).", "a search for a fragment's poses among spectators with the learned potential PET-MAD (140 atoms): 1,138 s on 16 vCPUs (Intel Xeon).", "rev-vdW-DF2 search for a saddle and its ends in our DFT code, with the learned potential PET-MAD choosing the steps, 2 runs (140 atoms): 1,016 to 5,110 s each on 16 vCPUs (Intel Xeon).", "r²SCAN+rVV10 single point on a slab in our DFT code, with a search for lower electronic states, 2 runs (132 to 140 atoms): 161 to 248 s each on 16 vCPUs (AMD EPYC, Intel Xeon).", "optB88-vdW single point on a slab in our DFT code, with a search for lower electronic states, 2 runs (132 to 140 atoms): 42 to 52 s each on 16 vCPUs (AMD EPYC).", "RPBE single point on a slab in our DFT code, with a search for lower electronic states, 2 runs (132 to 140 atoms): 50 to 56 s each on 16 vCPUs (AMD EPYC, Intel Xeon).", "rev-vdW-DF2 force constants of an adsorbate by finite differences in our DFT code, 2 runs (140 atoms): 608 to 851 s each on 16 vCPUs (Intel Xeon)."]}